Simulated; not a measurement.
{"formula": "Rb2MoO4", "space_group": "Pnma", "property": "Bader charges", "method": {"name": "r²SCAN, with Bader's analysis of the density", "program": "our DFT code", "known_error": "In our tests on over 100 crystals, our DFT code's and VASP's mean charges of an element differed by 0.01 e in the median, and by about 0.3 e at most, in perchlorates, where our DFT code's match a calculation with all the electrons."}, "notes": ["A Bader charge is not an oxidation state: in a salt it's usually smaller, and in an alloy it also counts how the atoms share the space.", "Our own script averages the atoms' charges, and gives any maximum of the density on a bond between two like atoms of a non-metal or metalloid to those atoms.", "The remaining notes are on the crystal's structure and ground state.", "A real form can lie above another if it is made at high pressure or temperature. DFT can also misrank two forms, as r²SCAN puts rutile above anatase, and hcp Co above bcc.", "In a wide-gap oxide of Ti, V, Nb, Ta, Mo or W, the gap in r²SCAN is typically 0 to 15% below the measured edge of absorption, by our tests."], "caution": "The crystal's structure or ground state is in some doubt; see the notes after the results.", "structure": {"cell": {"a": 8.115, "b": 6.341, "c": 11.11}, "sites": [["Rb", "4c", 0.0006, 0.25, 0.2078], ["Rb", "4c", 0.3364, 0.25, 0.925], ["Mo", "4c", 0.282, 0.25, 0.5806], ["O", "4c", 0.1892, 0.25, 0.4357], ["O", "4c", 0.4985, 0.25, 0.5678], ["O", "8d", 0.2154, 0.0222, 0.6586]], "relaxed_in": "r²SCAN", "starting_structure": "a calculated one from the Materials Project"}, "values": {"mean_charges_e": {"Rb": 0.88, "Mo": 2.64, "O": -1.1}, "mean_basin_volumes_Å3": {"Rb": 26.6, "Mo": 11.2, "O": 19.6}}, "ground_state": {"method": "r²SCAN", "program": "our DFT code", "energy_above_hull_meV_per_atom": 7, "magnetic_order": "none"}, "notes_on_the_results": {"notes": ["The remaining notes are on the crystal's structure and ground state.", "The crystal lies 7 meV per atom above another structure of this formula, a measured one (COD 2107023) in space group C2/m."]}, "run_times": {"this_property": ["Our DFT code, r²SCAN single point with Bader charges (28 atoms, 72 k-points): 11 s on 16 vCPUs (AMD EPYC)."]}}